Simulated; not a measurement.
{"formula": "Ti2MoMn3", "space_group": "P4/mmm", "property": "plasma frequency and Fermi velocity", "method": {"name": "r²SCAN", "program": "The DFT code and BoltzTraP2 26.3.1", "known_error": "In our tests on 28 metals, its plasma frequencies missed the measured ones by 13% in the median and were mostly too high, most of all in the magnets Fe and FeSn, at 1.7 and 2.6 times the measured."}, "notes": ["BoltzTraP2 interpolated the bands from 1496 irreducible k-points. The sums over the Fermi surface are at 300 K, without spin–orbit coupling. The plasma frequency is Drude's, unscreened. All electrons are taken to have one mean free path λ, which isn't calculated. Correlations that make electrons heavier are left out.", "These are the figures of the magnetic order that is given, and can change much with that order.", "The remaining notes are on the crystal's structure and ground state.", "r²SCAN can give a metal moments that are too large, or that the real one lacks, and can choose the wrong order."], "values": {"plasma_frequency_eV": 4.61, "rms_fermi_velocity_1e5_m_per_s": 5.11, "resistivity_times_mean_free_path_1e-16_ohm_m2": 12.6, "lowest_plasma_frequency_eV": 4.06, "highest_plasma_frequency_eV": 4.86, "resistivity_times_mean_free_path_along_best_axis_1e-16_ohm_m2": 11.5, "resistivity_times_mean_free_path_along_worst_axis_1e-16_ohm_m2": 15.5, "spin_polarisation_of_current_percent": -18}, "structure": {"cell": {"a": 2.97, "c": 8.939}, "sites": [["Ti", "2g", 0, 0, 0.3333], ["Mo", "1a", 0, 0, 0], ["Mn", "1d", 0.5, 0.5, 0.5], ["Mn", "2h", 0.5, 0.5, 0.1618]], "relaxed_in": "r²SCAN", "starting_structure": "a calculated one from the Alexandria database"}, "ground_state": {"method": "r²SCAN", "program": "dft", "energy_above_hull_meV_per_atom": 93, "magnetic_order": "ferromagnetic"}, "notes_on_the_results": {"notes": ["The plasma frequency is 4.86 eV in the ab plane and 4.06 along c, with a root mean square of 4.61.", "The resistivity times λ is 11.5 × 10⁻¹⁶ Ω m² in the ab plane and 15.5 along c, with a harmonic mean of 12.6.", "The mean plasma frequency is 2.95 eV for the majority spin and 3.54 eV for the minority spin, which add in squares. In these sums the two spins have 0.15 and 0.26 states per eV and atom, with root-mean-square velocities of 5.49 and 4.88 × 10⁵ m/s. With one relaxation time, the current's spin polarisation is 18%, in favour of the minority spin."]}, "run_times": {"this_property": ["r²SCAN single point with band energies (6 atoms, 1,152 k-points, bands at 105 k-points, spin-polarised): 30 s on 4 vCPUs (AMD EPYC).", "r²SCAN single point with band energies, 7 runs (6 atoms, 1,152 k-points, spin-polarised): from 11 s (bands at 234 k-points) to 21 s (bands at 748 k-points) on 16 vCPUs (AMD EPYC), summing to 1.9 min.", "BoltzTraP2, band interpolation and Boltzmann transport, 4 runs (6 atoms, 11 bands): from 7 s (105 irreducible k-points) to 24 s (1,496 irreducible k-points) on 4 vCPUs (AMD EPYC), summing to 47 s.", "Together these used 35 vCPU-minutes."]}}